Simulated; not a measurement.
{"fragment": "Ti(N(CH3)2)4", "formula": "TiC8H24N4", "covered_by": "N(CH3)2*, 7 in the cell, or 3.9 a nm²", "face": "C54-TiSi₂(111)", "about": "Part of a network of reactions for the thermal atomic layer deposition of TiSi2 on itself. The slab was cut from the crystal at rev-vdW-DF2's lattice (a = 4.805, b = 8.267, c = 8.541 Å), and is 6.9 Å thick, with its lowest 42% of atoms held and Si outermost. In rev-vdW-DF2 it had the lowest surface energy of 26 endings of 9 low-index faces that aren't polar, each in its smallest cell, at chemical potentials midway between those of the film's equilibria with its two neighbouring solids. In rev-vdW-DF2's tests of this slab with Cl, CO and an adatom, a finer k-mesh than the energies' moved an energy of adsorption by up to 0.01 eV (1.1%), a wider cell (where the site was the same) by 0.006 eV (0.5%), and more held layers by 0.04 eV (3.5%), where the percentages are of those energies' mean size. The film is taken to be this form of the crystal, though it may grow in another, or be amorphous.", "method": "Plane-wave PAW DFT in our DFT code. rev-vdW-DF2 made the structures and vibrations, from starts that learned potentials proposed, and r²SCAN+rVV10, optB88-vdW and RPBE are single points on those structures. optB88-vdW is close kin to rev-vdW-DF2, so their agreement shows little. RPBE has no dispersion, so it binds large fragments too weakly, to the slab and to each other. A star marks what is adsorbed. Energies are electronic, with no zero-point energy unless they say so. PET-MAD ran with D3 dispersion. The slab is Ti32Si64, with its lowest 40 atoms held, in a cell of 1.82 nm² by 30 Å, with a dipole correction. Its k-mesh is 2×2 shifted for structures and 2×2 shifted for energies, which are extrapolated from a Gaussian smearing of 0.2 eV. Each energy had a search for lower electronic states. rev-vdW-DF2's also tested for a magnet, and the other methods have spin only where it found one. In a bond or a structure the slab's atoms are marked (s) and the layer's (l), and z is from the slab's highest atom under the layer alone. Atoms count as bonded within 1.22 times the sum of their covalent radii plus 0.1 Å, and hollows of different stacking aren't told apart. Wavenumbers are with the slab held still, so by the reduced mass the stretch of a bond to one of its atoms is too low, by up to about half where that atom is much the lighter. The layer is held still too, so the stretch of a heavy atom's bond to one of its light atoms can be several times too low. The layer's copies are spectators, and whatever the equation names is added to them. Every structure has that same count, which stay whole on the slab but are arranged anew, and its energy is taken against the layer alone, as its own search arranged it, which needn't be the lowest way. What is added can squeeze the spectators into the rest of a small cell, which can cost more than on a wide face at this coverage. Only a metal atom that is added, bare or in a complex, may bond to spectators, and not if one of its ligands is their like. Any other bond to one counts as another species, and so as another step. Whether such a layer would form, or last at a process's temperature, isn't tested here.", "the_layer_alone_in_rev-vdW-DF2": {"copies_by_their_bonds": {"N to 1 Si and 1 Ti": 5, "N to 1 Si": 2}}, "known_errors": ["Against 9 binding energies of H, O and small molecules on Ru, Rh and Ir, derived from measurements, the mean absolute error was 0.33 eV (29% of the mean size) in rev-vdW-DF2, 0.49 (43%) in r²SCAN+rVV10, 0.33 (29%) in optB88-vdW and 0.29 (25%) in RPBE. In rev-vdW-DF2, all of them were too strong. RPBE's error is mostly that of NH₃ and two alkanes, which it binds too weakly or not at all. In rev-vdW-DF2, 7 differences between them of over 0.2 eV (0.61 on average) were 25% off, and 100% had the right sign. So rev-vdW-DF2 missed our pass mark (0.2 eV and 25%, with differences under 50% off and 85% right in sign). Trends between faces are barely tested. No measured case had a halogen, a precursor or a large ligand, or was on Mo or a compound.", "In all 26 whole reactions that were checked against tabulated enthalpies (of metal halides, carbonyls and RuO₄), all four methods put the way from the gaseous precursor to the film too far uphill, by a mean 1.6 to 1.9 eV a molecule (47% to 57% of the mean size). Their spread doesn't show this error, and how it's shared among the steps is unknown.", "That check is of clean faces. Among spectators only two values were checked, water's binding among O on Ru and CO's barrier to burning among O on Rh (with 0.44 of a layer, against the measured 0.5), and the mean absolute error was 0.18 eV (20% of the mean size) in rev-vdW-DF2, 0.33 (37%) in r²SCAN+rVV10, 0.18 (21%) in optB88-vdW and 0.27 (30%) in RPBE. These are too few for a pass.", "A lower arrangement may exist. A fragment that is no step's reactant has seldom had such a start.", "Of 161 random states and tops on covered faces, a search twice as long from another seed found one lower by over 0.1 eV for 29 (18%), by 1.12 eV at most, and only a higher one for 25. It found one for 1 of the 2 that had none.", "In 14 random cases with no spin in the narrower cells, VASP's r²SCAN+rVV10 gave the saddles' heights over their two ends within 0.008 eV of this program's on average (1.0% of their mean size), and 0.04 eV at worst."], "search": "The learned potential PET-MAD relaxed 56 starts, and then 48 changes to the lowest. The starts brought the free molecule down onto the layer or into a hole in it, or took its poses from the clean face, so a lower form may lie behind a barrier. One more had DFT's state on the clean face, held while the spectators settled. Some were set aside, as one of the slab's atoms left its site (3 starts). Another learned potential relaxed the lowest again. DFT relaxed 5 of the proposed structures.", "reaction": "Ti(N(CH3)2)4(g) → Ti(N(CH3)2)4*", "its_energy_eV": {"covered": {"rev-vdW-DF2": -0.59, "r²SCAN+rVV10": -0.64, "optB88-vdW": -0.86, "RPBE": 0.42, "range": "1.28 eV, 204% of their mean size (0.27 eV without RPBE)", "signs": "differ, but only by RPBE's"}, "clean": {"rev-vdW-DF2": -1.86, "r²SCAN+rVV10": -2.03, "optB88-vdW": -1.98, "RPBE": 0.38}}, "rise_from_the_clean_face_eV": {"rev-vdW-DF2": 1.26, "r²SCAN+rVV10": 1.39, "optB88-vdW": 1.12, "RPBE": 0.05, "range": "1.34 eV, 140% of their mean size (0.27 eV without RPBE)", "signs": "agree"}, "in_rev-vdW-DF2": {"bonded": "it lies clear of the slab", "bonded_on_the_clean_face": "Ti to 2 Si and 1 Ti; N to 1 Si (×2)", "bonds_to_the_slab_Å": "none, and the nearest contact is 3.28 Å", "own_bonds_Å": {"Ti1–N6": 1.93, "C2–N6": 1.45, "N6–C7": 1.45, "Ti1–N15": 1.94, "C11–N15": 1.45, "N15–C16": 1.45, "Ti1–N24": 1.92, "C20–N24": 1.45, "N24–C25": 1.45, "Ti1–N33": 1.91, "C29–N33": 1.45, "N33–C34": 1.45}, "bader_charge_e": -0.0, "bader_charges_e": {"Ti1": 1.97, "C2": 0.35, "N6": -1.13, "C7": 0.34, "C11": 0.35, "N15": -1.14, "C16": 0.34, "C20": 0.35, "N24": -1.12, "C25": 0.34, "C29": 0.33, "N33": -1.13, "C34": 0.36}, "work_function_eV": {"the_layer_alone": 3.21, "with_it": 3.2}, "wavenumbers_cm-1": "21 29 37 40 45 50 54 62 73 78 92 95 104 110 116 154 158 184 194 197 200 207 228 230 234 258 262 271 285 290 297 309 335 352 361 515 571 576 587 941 942 950 962 1039 1042 1043 1046 1059 1061 1064 1064 1105 1108 1109 1109 1146 1148 1149 1163 1231 1233 1234 1244 1382 1383 1386 1389 1404 1404 1407 1409 1412 1414 1418 1422 1424 1428 1432 1433 1439 1440 1441 1443 1456 1457 1459 1462 2827 2835 2838 2842 2845 2846 2851 2855 2857 2859 2869 2873 2875 2877 2880 2886 2947 2968 2991 2994 2994 2999 3007 3013", "to_the_nearest_spectators_Å": ["H30–H(l) 2.20", "H18–H(l) 2.27", "H10–H(l) 2.36"], "structure_Å": "Ti1 0.00 0.00 5.92; C2 1.02 2.29 4.20; H3 0.18 2.80 4.70; H4 0.90 2.40 3.10; H5 1.95 2.82 4.48; N6 1.07 0.89 4.58; C7 2.17 0.21 3.93; H8 2.17 -0.87 4.17; H9 2.12 0.30 2.83; H10 3.15 0.62 4.25; C11 -2.01 -2.23 5.34; H12 -2.24 -2.63 4.33; H13 -2.71 -1.41 5.55; H14 -2.22 -3.05 6.06; N15 -0.64 -1.77 5.45; C16 0.32 -2.84 5.20; H17 1.34 -2.50 5.42; H18 0.29 -3.20 4.15; H19 0.12 -3.71 5.85; C20 2.39 0.51 7.68; H21 2.58 1.24 6.88; H22 2.36 1.05 8.65; H23 3.26 -0.18 7.74; N24 1.16 -0.21 7.43; C25 0.89 -1.20 8.46; H26 0.77 -0.73 9.45; H27 1.72 -1.94 8.55; H28 -0.03 -1.76 8.23; C29 -2.36 1.41 5.38; H30 -2.03 0.92 4.44; H31 -2.43 2.50 5.17; H32 -3.39 1.05 5.59; N33 -1.44 1.12 6.46; C34 -1.80 1.76 7.71; H35 -1.83 2.86 7.60; H36 -2.80 1.44 8.06; H37 -1.06 1.51 8.48; H(l) -2.62 0.96 2.32; H(l) -0.54 -3.76 2.12; H(l) 4.98 0.90 2.78"}, "notes": ["Ti(N(CH3)2)4* is bound differently on the clean face (Ti to 2 Si and 1 Ti; N to 1 Si (×2)), so the two faces' values are of unlike states."], "run_times": ["a search for a fragment's layers with the learned potential PET-MAD (222 atoms): 10,465 s on 16 vCPUs (Intel Xeon).", "anneals by molecular dynamics, and relaxations with a learned potential, and not DFT (159 atoms): 111 s on one shared H100.", "relaxations with a learned potential, and not DFT, 2 runs (159 to 196 atoms): 2 s each on one shared H100.", "rev-vdW-DF2 relaxation of a slab in our DFT code, 10 runs (159 to 196 atoms): 265 to 809 s each on 16 vCPUs (AMD EPYC, Intel Xeon).", "rev-vdW-DF2 single point on a slab in our DFT code, with a search for lower electronic states, 4 runs (159 to 196 atoms): 45 to 308 s each on 16 vCPUs (AMD EPYC).", "a search for a fragment's poses with the learned potential PET-MAD (133 atoms): 2,240 s on 16 vCPUs (AMD EPYC).", "a search for a fragment's poses among spectators with the learned potential PET-MAD (196 atoms): 2,805 s on 16 vCPUs (Intel Xeon).", "a search for spectators' places around a held fragment with the learned potential PET-MAD (196 atoms): 472 s on 16 vCPUs (AMD EPYC).", "r²SCAN+rVV10 single point on a slab in our DFT code, with a search for lower electronic states, 2 runs (159 to 196 atoms): 150 to 366 s each on 16 vCPUs (AMD EPYC, Intel Xeon).", "optB88-vdW single point on a slab in our DFT code, with a search for lower electronic states, 2 runs (159 to 196 atoms): 42 to 100 s each on 16 vCPUs (AMD EPYC, Intel Xeon).", "RPBE single point on a slab in our DFT code, with a search for lower electronic states, 2 runs (159 to 196 atoms): 39 to 48 s each on 16 vCPUs (AMD EPYC).", "rev-vdW-DF2 force constants of an adsorbate by finite differences in our DFT code, 7 runs (196 atoms): 919 to 2,810 s each on 16 vCPUs (AMD EPYC, Intel Xeon)."]}